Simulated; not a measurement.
{"film": "amorphous In–Ga oxide (In:Ga = 2:1)", "defect": "one added H", "method": "Plane-wave PAW DFT in VASP 6.6.1, with the potentials In_d, Ga_d_GW, Zn, O and H, at 450 eV, in a periodic amorphous cell of about 72 metal atoms, made self-consistent at the one k-point (¼, ¼, ¼). Each run begins with a rough one in PBEsol, which in a charged cell gives a BRMIX warning, as it starts from neutral atoms. Every run is a single point at a structure that r²SCAN relaxed in our DFT code, in a cell that a learned potential had quenched. A defect's structure is a minimum from a search about one site. It needn't be the lowest there, nor its charge the stable one. The cell has one defect for about 100 O, and a uniform background cancels any charge. Its O are matched to the perfect film's by the least movement, which also names any vacant site, and a distance from the defect is from the nearest of that site and its H. r²SCAN and LAK are meta-GGAs, and HSE06 is a screened hybrid. A shift is a core electron's binding energy, as XPS sees it, less its element's mean in the perfect cell. An initial-state shift has no hole, and is that of the depth of r²SCAN's 1s level, for the metals too. A shift with the hole comes from the cost in total energy of taking an electron from one atom's O 1s, In 3d, Ga 2p or Zn 2p shell and out of the cell, while the valence electrons relax, without spin, and the atoms and the other core electrons are held. That cost less the 1s level's depth is set against its mean over eight O, or two atoms of that metal, drawn at random from the perfect cell, and the difference is added to the initial-state shift. A defect's cell is aligned with the perfect one on the levels of the half of the atoms that lie furthest from the defect. The atoms described are any hydroxyl's O, the nearest metal to any H on metal and, where electrons are trapped, the nearby metal or pair of metals whose spheres gain most s electrons in r²SCAN. Beside an H, those must also match the metals that hold the electrons in our DFT code. If that leaves no O or no metal, the most changed one is added, which is that within 4 Å whose 1s level the defect moves most, up or down. In, Ga and Zn count as bonded to O within 2.65, 2.35 and 2.5 Å, and to H within 2.45, 2.2 and 2.25, and H to O within 1.3.", "film's_making": "The film is modelled by 8 cubic, periodic and stoichiometric cells of 180 atoms, with no surface and no hydrogen of their own. A learned potential cooled each from a melt, at 10 K/ps from 1,900 to 700 K, at no pressure. r²SCAN relaxed the cells to zero pressure, though a cube keeps a shear stress of about 1 GPa, and aged them: it put a vacancy (neutral, and +2) or a proton at each O, or a hydride beside each metal atom, relaxed, undid that and relaxed again, and kept any form that was over 0.04 eV lower with no O–O or metal–metal bond. A wider search can still find lower ones. A sputtered or ALD film isn't made so, and its structure may differ.", "known_errors": "An initial-state shift can have the wrong sign beside a defect: in our first 450 or so defects, r²SCAN's hole added 0.4 to 1.0 eV at a hydroxyl, and took 0.3 to 1.0 eV from a metal with trapped electrons, 0.2 ± 0.1 from a hydride's metal and 0.1 ± 0.2 from an O beside a vacancy. Beside a charged defect that was alone, with no free carriers, the shifts would be roughly 0.2 eV higher for each positive charge and lower for each negative one, which can be 100% of them, and that isn't added. The few drawn atoms leave the zero of the shifts with a hole unsure by about 0.04 eV, or 8% of a shift of 0.5 eV. In five defects' cells, a cutoff of 600 eV or four k-points moved r²SCAN's shifts by at most 0.01 eV, or 2% of their mean size. Between gases, such shifts were within about 5% of those of PySCF with all electrons, though each metal had only two or three gases. No larger cell was tried, and no second code has repeated a film.", "lab_check": "Against hydroxyls' measured O 1s shifts in eight crystalline hydroxides and oxyhydroxides, r²SCAN's were 14% (0.16 eV) off on average, mostly too small, which passes our bar of 25%. LAK's and HSE06's were 12% off. In amorphous InGaZnO₄, ZnGa₂O₄ and ZnAl₂O₄, seven separations of O 1s from a metal's line, less the same in that metal's own oxide, were 92% (0.23 eV) off in r²SCAN, which misses that bar, though the sources themselves scatter by 0.1 to 0.3 eV. The shifts of metal–metal bonds in GaSe and InSe had the right sign and were 33% too small, but are too few for a test. No shift at a vacancy or a hydride was checked.", "series": "XPS shifts: added H atoms in amorphous In–Ga oxide (In:Ga = 2:1)", "cell": {"name": "cell 4, site 86", "atoms_with_no_defect": "In48 Ga24 O108", "side_Å": 13.19, "film's_density_g/cm³": 6.44}, "charge": "+1", "hydrogen_is": "a hydroxyl", "atoms_within_4_Å_of_the_defect_or_described_below,_by_their_numbers_in_this_cell,_xyz_in_Å": "H 180: 0.00 0.00 0.00; O 127: 0.87 0.35 -0.42; O 130: -1.02 -1.07 0.32; In 1: 0.75 -1.37 -1.71; Ga 57: 0.69 2.07 -1.10; Ga 65: -1.24 -1.13 2.12; O 79: -0.97 2.63 -0.50; In 45: 0.51 1.89 2.29; O 161: 0.05 -0.09 3.11; In 40: -2.23 -1.92 -1.21; O 121: -0.96 -1.01 -2.87; O 86: 1.53 2.85 0.62; O 97: 2.31 -2.42 -0.88; O 114: -3.36 0.97 0.02; O 83: 2.51 0.96 2.38; O 93: -0.12 2.14 -2.96; O 148: -0.36 -3.41 -1.36; O 81: -1.52 2.30 2.48; O 107: 1.89 -0.54 -3.19; O 113: 1.65 -2.72 2.00; In 7: 2.12 -0.97 3.06; O 95: 2.32 2.52 -1.96; In 32: -2.72 2.84 0.66", "atoms": [{"line": "O 1s of atom 127", "is": "a hydroxyl's O", "neighbours_(and_how_many_O_each_metal_has)": "Ga at 1.86 Å (5 O), In at 2.16 Å (5 O); H at 1.026 Å", "from_the_defect_Å": 1.03, "in_the_perfect_film": "Ga at 1.84 Å (5 O), In at 2.10 Å (5 O), In at 2.52 Å (7 O), In at 2.57 Å (6 O)", "moved_from_there_Å": 0.58, "initial-state_shift_in_r²SCAN_eV": 0.54, "of_which_the_change_from_the_perfect_film_eV": 0.88, "shift_with_the_hole_eV": {"r²SCAN": 1.2, "LAK": 1.32, "HSE06": 1.21}}, {"line": "In 3d of atom 1", "is": "the most changed metal within 4 Å", "neighbours": "O at 2.04, 2.05, 2.10, 2.16 and 2.35 Å; nearest metal In at 3.07 Å", "from_the_defect_Å": 2.32, "in_the_perfect_film": "O at 2.09, 2.10, 2.12, 2.18 and 2.22 Å; nearest metal In at 3.07 Å", "moved_from_there_Å": 0.59, "initial-state_shift_in_r²SCAN_eV": -0.03, "of_which_the_change_from_the_perfect_film_eV": 0.24, "shift_with_the_hole_eV": {"r²SCAN": -0.03, "LAK": -0.03, "HSE06": 0.0}}], "other_atoms_within_4_Å": {"columns": "the atom (and its neighbours), its distance from the defect in Å, its initial-state shift in r²SCAN, and the change in that from the perfect film, in eV", "rows": ["O 130 (InGa, was In2Ga) 1.51 -0.21 0.05", "Ga 57 (5 O) 2.45 0.06 0.14", "Ga 65 (4 O) 2.70 0.03 0.01", "O 79 (In2Ga) 2.84 -0.61 -0.01", "In 45 (5 O, was 6 O) 3.01 0.60 0.16", "O 161 (In3Ga) 3.12 0.80 0.30", "In 40 (6 O) 3.18 0.24 0.23", "O 121 (In4) 3.19 0.14 0.10", "O 86 (In2Ga2) 3.30 0.69 0.41", "O 97 (In2Ga) 3.45 0.01 0.16", "O 114 (In3) 3.50 -0.29 -0.05", "O 83 (In3Ga) 3.59 0.49 0.17", "O 93 (In3Ga) 3.65 0.26 0.04", "O 148 (In3Ga, was In2Ga) 3.69 0.40 0.47", "O 81 (In4) 3.71 0.43 0.07", "O 107 (In3) 3.74 -0.51 0.15", "O 113 (In3) 3.76 -0.01 0.26", "In 7 (5 O) 3.84 0.30 0.22", "O 95 (In2Ga2) 3.94 -0.01 -0.02", "In 32 (5 O) 3.99 0.06 0.01"]}, "initial-state_shifts_in_r²SCAN_of_the_cell's_107_O_other_than_a_hydroxyl's": {"mean_change_from_the_perfect_film_of_the_14_within_4_Å_eV": 0.15, "greatest_eV": {"here": 0.8, "at_the_same_sites_in_the_perfect_film": 0.6}, "number_over_+0.8_eV": {"here": 0, "at_the_same_sites_in_the_perfect_film": 0}}, "rough_addition_to_the_shifts_beside_the_defect_if_it_were_alone,_with_no_background_or_free_carriers,_as_a_point_charge_in_the_film's_calculated_static_permittivity_eV": 0.17, "mean_seconds_for_one_hole_on_16_vCPUs,_with_the_last_two_starting_from_r²SCAN's_orbitals": {"the start in PBEsol": 314, "r²SCAN": 545, "LAK": 964, "HSE06": 2844}, "run_times": ["r²SCAN ground state, with core levels and field gradients, in VASP, 2 runs (180 to 181 atoms): 1,036 to 1,107 s each on 16 vCPUs (AMD EPYC).", "single points with a core hole in r²SCAN, then LAK, then HSE06, in VASP, 2 runs (181 atoms): 3,985 to 5,353 s each on 16 vCPUs (AMD EPYC, Intel Xeon).", "LAK ground state, with core levels and field gradients, in VASP (181 atoms): 679 s on 16 vCPUs (AMD EPYC).", "HSE06 ground state, with core levels and field gradients, in VASP (181 atoms): 4,617 s on 16 vCPUs (AMD EPYC)."]}